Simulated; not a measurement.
{"formula": "FeIn2Cl8", "space_group": "C2/m", "property": "magnetic ground state among collinear orders", "method": {"name": "r²SCAN+U+rVV10 (U = 2.5 eV on Fe)", "program": "dft", "known_error": "On oxides and halides with a U in our tests, it told rightly whether a magnet has a net moment or is an antiferromagnet in 158 of 184, missed measured ordered moments by 0.3 μB on average, and gave an order to 10 of 11 that really have none. Its competing phases and elements may have used any of our builds. Put on one zero, their energies agreed within 0.13 meV per atom in nine of ten, but about one magnetic run in fifty ended in another state."}, "notes": ["The moments are spins alone, and a site's is that within a sphere whose radius is about 0.4 of its atom's shortest bond.", "A label such as Cl1 counts that element's sites, in the structure's order.", "In our tests on five chlorides and bromides, the gap in r²SCAN with a U was up to 1.5 eV too narrow."], "caution": "Some of these results are doubtful; see the notes after them.", "values": {"magnetic_order": "antiferromagnetic", "kind_of_order_is_decided_in_this_method": false, "net_moment_μB_per_formula_unit": 0.0, "site_moments_μB": {"Fe": [3.62, -3.62], "Cl1": [0.03, -0.03], "Cl3": [0.03, -0.03]}, "list_of_orders": [{"order": "the ground state's order (spins opposed in all of the Fe–Fe pairs at 6.21 Å, all at 6.83 Å and half at 8.28 Å)", "energy_meV_per_magnetic_atom": -0.3}, {"order": "spins opposed in none of the Fe–Fe pairs at 6.21 Å, all at 6.83 Å and half at 8.28 Å", "energy_meV_per_magnetic_atom": -0.3}, {"order": "spins opposed in all of the Fe–Fe pairs at 6.21 Å, none at 6.83 Å and all at 8.28 Å", "energy_meV_per_magnetic_atom": -0.1}, {"order": "spins opposed in all of the Fe–Fe pairs at 6.21 Å, none at 6.83 Å and none at 8.28 Å", "energy_meV_per_magnetic_atom": -0.1}, {"order": "parallel spins", "energy_meV_per_magnetic_atom": 0}]}, "structure": {"cell": {"a": 15.079, "b": 6.834, "c": 6.212, "beta": 87.28}, "sites": [["Fe", "2a", 0, 0, 0], ["In", "4i", 0.1491, 0, 0.5566], ["Cl", "4i", 0.1472, 0, 0.1716], ["Cl", "4i", 0.298, 0, 0.6441], ["Cl", "8j", 0.0608, 0.2486, 0.7434]], "relaxed_in": "r²SCAN+U+rVV10 (U = 2.5 eV on Fe)", "starting_structure": "a guess, made by putting other elements into a known structure and scaling its cell"}, "ground_state": {"method": "r²SCAN+U+rVV10", "program": "dft", "energy_above_hull_meV_per_atom": 109}, "notes_on_the_results": {"notes": ["By their coarse meshes of k-points, the list's energies can be several meV off.", "The lowest orders that were compared lie within 1 meV per magnetic atom of each other, so in this method the crystal would order only below about 10 K, if at all, unless other pairs of spins couple more strongly.", "The crystal's relaxation moved far from the starting structure.", "The magnetic order is undecided, since the lowest states are too close to rank with confidence. One of them has a net moment of 4.0 μB per formula unit, and the values are for another. Spins are opposed in all of the Fe–Fe pairs at 6.21 Å and in all at 6.83 Å. The spins form alternating (111) layers, 4.4 Å apart. With its spins parallel, the net moment is 4.00 μB per formula unit, which counts the spin outside the spheres too.", "This is the lowest state found from 11 collinear starts. The list's distances and energies, per Fe, are from rougher runs with fewer k-points, on the structure relaxed from parallel spins. With the full k-points, and relaxed only where that promised a gain, this state lies 0.3 meV per Fe below parallel spins. Relaxing this order promised next to no gain, so its structure is the one to which the parallel start relaxed. The gap depends on the order: in r²SCAN+U+rVV10 and on the same k-points, another state, with a net moment of 4.0 μB per formula unit, has a gap that is 0.13 eV narrower. The list leaves out further states, from 0.0 up.", "The electrons with a U may settle in several states, and this is the lowest that a search found in this cell."]}}